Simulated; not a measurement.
{"formula": "Ti7Br16", "space_group": "P2_1/c", "property": "Bader charges", "method": {"name": "r²SCAN+U+rVV10 (U = 1.4 eV on Ti), with Bader's analysis of the density", "program": "our DFT code", "known_error": "In our tests on over 100 crystals, our DFT code's and VASP's mean charges of an element differed by 0.01 e in the median, and by about 0.3 e at most, in perchlorates, where our DFT code's match a calculation with all the electrons."}, "notes": ["Sites are numbered by element in the order of the structure's list, and are given only where an element's atoms differ by 0.05 e or more.", "A Bader charge is not an oxidation state: in a salt it's usually smaller, and in an alloy it also counts how the atoms share the space.", "Our own script averages the atoms' charges, and gives any maximum of the density on a bond between two like atoms of a non-metal or metalloid to those atoms.", "The remaining notes are on the crystal's structure and ground state.", "In our tests on five chlorides and bromides, the gap in r²SCAN with a U was up to 1.5 eV too narrow.", "r²SCAN+U+rVV10 can choose the wrong magnetic order, or give one to a crystal that really has none.", "With a U, an order of the d orbitals can distort a crystal far more than it really does."], "caution": "The crystal's structure or ground state is in some doubt; see the notes after the results.", "values": {"mean_charges_e": {"Ti": 1.56, "Br": -0.68}, "charges_of_unlike_sites_e": {"Ti1": 1.46, "Ti2": 1.62, "Ti3": 1.66, "Ti4": 1.46, "Br1": -0.71, "Br2": -0.7, "Br3": -0.63, "Br4": -0.7, "Br5": -0.69, "Br6": -0.71, "Br7": -0.67, "Br8": -0.67}, "mean_basin_volumes_Å3": {"Ti": 11.8, "Br": 34.1}}, "structure": {"cell": {"a": 7.655, "b": 10.74, "c": 16.974, "beta": 115.61}, "sites": [["Ti", "2a", 0, 0, 0], ["Ti", "4e", 0.1357, 0.2406, 0.3723], ["Ti", "4e", 0.2498, 0.0083, 0.2596], ["Ti", "4e", 0.3767, 0.7454, 0.1255], ["Br", "4e", 0.0009, 0.2492, 0.4957], ["Br", "4e", 0.1156, 0.0041, 0.8695], ["Br", "4e", 0.121, 0.0015, 0.3749], ["Br", "4e", 0.2386, 0.7444, 0.7506], ["Br", "4e", 0.2493, 0.2486, 0.7462], ["Br", "4e", 0.364, 0.5005, 0.6302], ["Br", "4e", 0.3906, 0.5009, 0.1308], ["Br", "4e", 0.4867, 0.2387, 0.9922]], "relaxed_in": "r²SCAN+U+rVV10 (U = 1.4 eV on Ti)", "starting_structure": "a measured one from the Crystallography Open Database"}, "ground_state": {"method": "r²SCAN+U+rVV10", "program": "our DFT code", "energy_above_hull_meV_per_atom": 13, "magnetic_order": "ferrimagnetic", "kind_of_order_is_decided_in_this_method": false}, "notes_on_the_results": {"notes": ["The remaining notes are on the crystal's structure and ground state.", "Its volume ends 7% larger than in the measured structure from which it began, which is beyond the usual error.", "The crystal's relaxation began in space group Pnnm with 46 atoms in the primitive cell, and didn't keep that symmetry.", "The magnetic order is undecided, since the lowest states are too close to rank with confidence.", "The gap depends on the order: in r²SCAN+U+rVV10 and on the same k-points, another state, with opposed spins and no net moment, has a gap that is 0.07 eV wider."]}, "run_times": {"this_property": ["Our DFT code, r²SCAN+U+rVV10 single point with Bader charges (46 atoms, 32 k-points, spin-polarised): 2.3 min on 16 vCPUs (AMD EPYC)."]}}